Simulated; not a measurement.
{"formula": "BaS", "space_group": "Fm-3m", "property": "the elastic constants, and the bulk, shear and Young's moduli, in a hybrid", "method": {"name": "small strains in a hybrid, starting from the crystal as relaxed in B3LYP", "program": "dft", "run_in": "B3LYP", "as_run": ["The DFT code strained the relaxed crystal in B3LYP. Its stresses are corrected for a coarse k-mesh by runs of r²SCAN."], "in_general": "The crystal is strained slightly along each independent direction, in the hybrid that relaxed it and its own magnetic order. Each cell's atoms are relaxed on a coarse k-mesh, and r²SCAN's change of stress on a fine one corrects for that, except in a magnetic or correlated insulator, or where a strain nearly closes r²SCAN's gap. The moduli are Hill's means at 0 K. The DFT code relaxes the crystal and each strained cell's atoms, and gives the stresses. Our own scripts combine them and fit the constants."}, "notes": ["The DFT code strained the relaxed crystal in B3LYP. Its stresses are corrected for a coarse k-mesh by runs of r²SCAN."], "values": {"bulk_modulus_in_GPa": 41, "shear_modulus_in_GPa": 25, "Young's_modulus_in_GPa": 62}, "structure": {"cell": {"a": 6.499}, "sites": [["Ba", "4a", 0, 0, 0], ["S", "4b", 0.5, 0.5, 0.5]], "relaxed_in": "B3LYP", "starting_structure": "a measured one from the Crystallography Open Database"}, "notes_on_the_results": {"notes": ["Elastic constants in GPa (atoms relaxed under strains of about 1%): C₁₁ = 85.5, C₁₂ = 18.2, C₄₄ = 20.3.", "A polycrystal, by Hill's mean: bulk modulus 40.6 GPa, shear modulus 24.9 GPa, Young's modulus 62.1 GPa, Poisson's ratio 0.25.", "Held at the hybrid's lattice and not its own, and with its atoms relaxed, r²SCAN gives a bulk modulus of 38.2 GPa and a shear modulus of 24.4 GPa."]}, "run_times": {"this_calculation": ["r²SCAN relaxation in a fixed cell for the elastic constants, 3 runs (2 atoms, 7×7×7 k-mesh, 1 step): 2 to 3 s each on 4 vCPUs (AMD EPYC), summing to 8 s.", "B3LYP relaxation in a fixed cell for the elastic constants, 2 runs (2 atoms, 4×4×4 k-mesh, 1 step): 4 s each on 16 vCPUs (AMD EPYC).", "r²SCAN single point for the elastic constants, 4 runs (2 atoms): from 1 s (4×4×4 k-mesh) to 2 s (7×7×7 k-mesh) on 4 vCPUs (AMD EPYC), summing to 6 s.", "Together these used 3.1 vCPU-minutes."]}}